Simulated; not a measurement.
{"formula": "BaNd2ZnS5", "space_group": "I4/mcm", "property": "orbital make-up of the electronic states", "method": {"name": "r²SCAN, with Löwdin's projections of the states", "program": "our DFT code", "known_error": "In our tests on 61 crystals, our DFT code and VASP agreed within 0.05 eV on a centre and 1 point on a share nine times in ten, but another choice of orbitals often changes a share by 10 to 60% of itself, and typically moves a centre by 0.1 eV, or by 0.3 for an early metal's d and 0.7 for a metal's p."}, "notes": ["Our DFT code projects the states on free atoms' orbitals, made orthogonal by Löwdin's method, and our own script averages over energy, so counts and shares are approximate.", "A shell's centre is the mean energy of the middle 80% of its filled states, over all its element's atoms, and its marks are the means around their 10% and 90% points. Its count includes its share of the bonds, so a formally empty shell has one too.", "In our tests against measurement (in arXiv:1505.05245 and arXiv:2007.11150), r²SCAN put the d states of Zn and Cd 1.6 to 3.2 eV too high.", "Energies are from the valence-band top, and states are counted down to −17 eV. A shell may have gaps between its marks, so its centre is a mean and needn't be a level. Weight in a distant band can pull a mark far out, and the centre too.", "The shares of the highest filled and the lowest empty state are means over any states that are degenerate with them. Those within 0.3 eV can differ, since a flatter band nearby can outweigh that state.", "The rest of the states lies in shells that aren't named, such as most elements' outer s, or in no orbital, as between the atoms. Most metals' empty p shells aren't projected on, so their neighbours' counts and shares take in part of that weight.", "The empty d shell of Ba is projected on for the shares, and not for the counts.", "The d shells of Ba and Nd are wide enough to take in part of the neighbours' states, so their weight in the filled states can be too high.", "These states are calculated without spin–orbit coupling, which would split Ba 5p.", "The remaining notes are on the crystal's structure and ground state.", "Nd is calculated as trivalent, with its 4f electrons held in the core, so their moment and levels are left out. Its PAW file is pslibrary's, regenerated with an added f projector that was set by agreement with VASP.", "The gap in r²SCAN is typically 20 to 30% too narrow, by our tests."], "values": {"filled_shells": {"Ba 5p": {"electrons_per_atom": 6.0, "centre_eV": -12.43, "lower_mark_eV": -13.0, "upper_mark_eV": -11.6}, "Nd 5d": {"electrons_per_atom": 1.8, "centre_eV": null, "lower_mark_eV": null, "upper_mark_eV": -1.2}, "Zn 3d": {"electrons_per_atom": 10.0, "centre_eV": -6.58, "lower_mark_eV": -6.7, "upper_mark_eV": -5.9}, "S 3p": {"electrons_per_atom": 5.0, "centre_eV": -2.15, "lower_mark_eV": -4.1, "upper_mark_eV": -0.7}}, "shares_within_0.3_eV_of_the_valence_band_top_percent": {"S 3p": 94, "Ba 5d": 2, "Nd 5d": 1, "Zn 3d": 1, "the rest": 2}, "shares_within_0.3_eV_of_the_conduction_band_bottom_percent": {"Nd 5d": 84, "S 3p": 4, "Ba 5d": 3, "the rest": 9}, "shares_of_the_highest_filled_state_percent": {"S 3p": 98, "the rest": 2}, "shares_of_the_lowest_empty_state_percent": {"Nd 5d": 84, "Ba 5d": 3, "S 3p": 1, "the rest": 12}}, "structure": {"cell": {"a": 7.895, "c": 13.629}, "sites": [["Ba", "4a", 0, 0, 0.25], ["Nd", "8h", 0.1621, 0.6621, 0], ["Zn", "4b", 0, 0.5, 0.25], ["S", "4c", 0, 0, 0], ["S", "16l", 0.1488, 0.6488, 0.3655]], "relaxed_in": "r²SCAN", "starting_structure": "a measured one from the Crystallography Open Database"}, "ground_state": {"method": "r²SCAN", "program": "our DFT code", "energy_above_hull_meV_per_atom": 14, "magnetic_order_without_4f_moments": "none"}, "notes_on_the_results": {"notes": ["Part of Nd 5d lies far down, among the s bands, which pull its lower mark down to −11.6 eV, and can pull its centre too, which comes out at −3.50 eV, so neither is given as a value.", "The highest energy at which Ba 5p holds most of the states is −12.45 eV, with no empty range between that and the next filled states."]}, "run_times": {"this_property": ["Our DFT code, r²SCAN single point with density of states, 2 runs (18 atoms, 4×4×4 k-mesh, 8×8×8 k-mesh for the density of states): 23 to 25 s each on 16 vCPUs (AMD EPYC).", "Of these, the runs added for the analysis of the shells (methods run: r²SCAN) used 6.7 vCPU-minutes.", "Of these, the runs added for the analysis of the band edges (methods run: r²SCAN) used 6.1 vCPU-minutes.", "A calculation may also rest on runs that weren't added for it."]}}